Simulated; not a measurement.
{"formula": "Co4(C2O4)(PO4)2·2H2O", "space_group": "P2_1/c", "property": "band gap", "method": {"name": "HSE06, without phonons or spin–orbit coupling", "program": "dft", "known_error": "In our tests on 44 magnetic insulators of 3d metals, HSE06 missed the measured gap, mostly an edge of absorption, by 0.7 eV on average, and was usually too wide."}, "notes": ["Excitations within a partly filled d shell can absorb light far below this gap.", "Coordinates of k are in the reciprocal axes of the conventional cell.", "The remaining notes are on the crystal's structure and ground state.", "r²SCAN+U+rVV10 can choose the wrong magnetic order, or give one to a crystal that really has none."], "structure": {"cell": {"a": 7.822, "b": 4.757, "c": 15.298, "beta": 115.88}, "sites": [["Co", "4e", 0.0678, 0.0322, 0.3603], ["Co", "4e", 0.3877, 0.5299, 0.3026], ["H", "4e", 0.1341, 0.7362, 0.5161], ["H", "4e", 0.2901, 0.5268, 0.035], ["C", "4e", 0.432, 0.1236, 0.9926], ["P", "4e", 0.188, 0.5275, 0.6867], ["O", "4e", 0.0357, 0.6387, 0.5905], ["O", "4e", 0.1444, 0.6732, 0.767], ["O", "4e", 0.1847, 0.2056, 0.6919], ["O", "4e", 0.2109, 0.6682, 0.9879], ["O", "4e", 0.3314, 0.1994, 0.9058], ["O", "4e", 0.3879, 0.6406, 0.7092], ["O", "4e", 0.4325, 0.2322, 0.0671]], "relaxed_in": "r²SCAN+U+rVV10 (U = 2.3 eV on Co)", "starting_structure": "a measured one from the Crystallography Open Database"}, "values": {"band_gap_eV": 4.26, "gap_type": "direct", "valence_top_at": "zone-boundary point k = (0.5, 0.5, 0)", "conduction_bottom_at": "zone-boundary point k = (0.5, 0.5, 0)", "least_direct_gap_eV": 4.26, "sizes_of_the_largest_moments_within_atomic_spheres_μB": {"Co": 2.61}}, "ground_state": {"method": "r²SCAN+U+rVV10", "program": "dft", "energy_above_hull_meV_per_atom": 36, "band_gap_eV": 3.19, "magnetic_order": "antiferromagnetic"}, "notes_on_the_results": {"notes": ["The valence bands are as high at a point near k = (0.41, 0.49, −0.31), to within 0.01 eV."]}, "run_times": {"this_property": ["HSE06 single point with band energies (52 atoms, 12 k-points, bands at 7 k-points, spin-polarised): 4.2 min on 16 vCPUs (AMD EPYC)."]}}